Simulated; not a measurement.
{"formula": "Sr6CaHf(BO3)6", "space_group": "R-3", "property": "point defect", "of": {"defect": "Be on B's site"}, "method": {"name": "HSE06 supercell at one k-point, with the atoms held where r²SCAN left them after a search in PBEsol, and corrected for its size", "program": "VASP 6.6.1, with our DFT code for the band gap and the permittivities, and pydefect 0.10.1 for the correction"}, "notes": ["Charges from +3 to −1 were calculated, in a supercell of 128 atoms whose images lie 12.3 Å apart. There, at one mean-value k-point, away from Γ, VASP relaxed 14 defect structures with PBEsol, and then, with r²SCAN, the best at each charge that the defect held. A relaxation stops, often at its first step in the second functional, once it is predicted to gain under 4 meV more in the first or 8 meV in the second, and that gain is counted. One that runs out of steps may have up to 50 meV left. The size correction (after Kumagai and Oba) uses a static permittivity of 11.5 to 11.7 by axis.", "This Be has no valence electron left to give once the defect's charge is −1, so at +1 the further holes are on the host's atoms. Only the nearest neighbours are listed, so longer bonds may be left out.", "The remaining notes are on the crystal's structure and ground state.", "The gap in r²SCAN is typically 20 to 30% too narrow, by our tests."], "caution": "Some of these results are doubtful; see the notes after them.", "values": {"host_band_gap_eV": 6.46, "stable_charges": [1, -1], "transition_levels": [{"charges": "+1/-1", "above_valence_band_eV": 1.5, "below_conduction_band_eV": 4.96}]}, "structure": {"cell": {"a": 12.291, "c": 9.325}, "sites": [["Sr", "18f", 0.0362, 0.4666, 0.3128], ["Ca", "3a", 0, 0, 0], ["Hf", "3b", 0, 0, 0.5], ["B", "18f", 0.0597, 0.1961, 0.2376], ["O", "18f", 0.0068, 0.2641, 0.1906], ["O", "18f", 0.0345, 0.8669, 0.1538], ["O", "18f", 0.0437, 0.1587, 0.3825]], "relaxed_in": "r²SCAN", "starting_structure": "a calculated one from the Materials Cloud three-dimensional crystals database, as copied in the data set Massive Atomic Diversity"}, "ground_state": {"method": "r²SCAN", "program": "our DFT code", "energy_above_hull_meV_per_atom": 0, "magnetic_order": "none"}, "notes_on_the_results": {"notes": ["VASP then ran HSE06 on three of the defect's structures and on the perfect cell, with the atoms held. Those are the states that were stable in r²SCAN or might become so, and the hybrid hasn't tested any other charge. The valence-band top is the perfect cell's highest level, moved by r²SCAN's step from its k-point to the true top, and the gap of 6.5 eV is HSE06's by our DFT code. These values leave out spin–orbit coupling, which narrows the ground state's gap by 0.03 eV.", "As the Fermi level rises through the gap, the defect's charge goes from +1 to −1. (+1/−1) lies 1.50 eV above the valence-band top and 4.96 eV below the conduction-band bottom. It takes more than one electron at once (negative U), and there the charge 0 lies 0.17 eV higher.", "Counting from the valence-band top, the study from r²SCAN's energies, in the same gap, has (+1/0) at 1.30 eV; (0/−1) at 1.43 eV.", "At a charge of −1, it has 3 O at 1.51 to 1.56 Å, where B had 3 O at 1.36 to 1.41 Å. At a charge of +1, it has 4 O at 1.52 to 1.63 Å, where B had 3 O at 1.36 to 1.41 Å, and lies 0.9 Å off the site, and one O atom has moved 0.8 Å off its site, and two O have formed a bond of 1.54 Å.", "HSE06 often makes so wide a gap too narrow, by a few tenths of an eV or, in the widest, by over 2 eV, so levels may lie further from one edge or both than is given, and one just inside the true gap may be missed."], "on_the_method": {"known_error": "Only two deep acceptors' levels were checked, which were 0.06 and 0.13 eV deeper than measured."}}, "run_times": {"this_property": ["Our DFT code, HSE06 single point with band energies (32 atoms, 3×3×3 k-mesh, bands at 1 k-point): 1.8 min on 16 vCPUs (AMD EPYC).", "Our DFT code, r²SCAN single point with band energies (32 atoms, 54 k-points, bands at 4 k-points): 8 s on 16 vCPUs (AMD EPYC).", "Our DFT code, r²SCAN DFPT Γ-point phonons, permittivity and Born charges with their ground state (32 atoms, 3×3×3 k-mesh, further k-points of its own for the field's response): 65 s on 16 vCPUs (AMD EPYC).", "pydefect, finite-size charge corrections, 16 runs: 2 to 3 s each on 4 vCPUs, summing to 39 s.", "Its runs, timed or not, include those on the perfect crystal, and the semilocal search for the defect's structures."]}}